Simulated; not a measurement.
{"formula": "HfSiS", "space_group": "P4/nmm", "property": "surface energy and work function", "of": {"face": "(0 0 1)", "termination": "S, with Hf at 0.89 Å beneath it as cut"}, "method": {"name": "r²SCAN on a slab", "program": "dft", "known_error": "In our r²SCAN tests, work functions were 0.2 eV too low on average and up to 0.7 (37 faces of 16 crystals), and five elements' mean surface energies within 21% of measurement; compounds' are untested."}, "notes": ["The surface stress is rough: in our test on one face of a metal, it went from 0.8 to 1.9 N/m with the mesh and the thickness.", "The cut breaks 16.1 Hf–S (2.83 Å) bonds per nm², for the two new faces together.", "The slab is bare and stoichiometric. A learned potential (PET-OMat) chose its cut and starting positions, from which r²SCAN relaxed it. A reconstruction may have been missed, and no other thickness was tried.", "The values leave out spin–orbit coupling."], "caution": "Some of these results are doubtful; see the notes after them.", "values": {"surface_energy_J_per_m2": 0.37, "work_function_eV": 4.69, "tensile_surface_stress_averaged_over_directions_N_per_m": 3.4, "outer_atoms_move_out_from_slab_middle_A": {"S": 0.08}}, "structure": {"origin_choice": 2, "cell": {"a": 3.528, "c": 8.019}, "sites": [["Hf", "2c", 0.25, 0.25, 0.2679], ["Si", "2a", 0.75, 0.25, 0], ["S", "2c", 0.25, 0.25, 0.6211]], "relaxed_in": "r²SCAN", "starting_structure": "a measured one from the Crystallography Open Database", "slab": {"atoms": 12, "thickness_A": 16.0, "surface_cell": {"a": 3.53, "b": 3.53, "gamma": 90.0}}}, "ground_state": {"method": "r²SCAN", "program": "dft", "energy_above_hull_meV_per_atom": 0, "magnetic_order": "none"}, "notes_on_the_results": {"notes": ["The atoms of so soft a crystal can stay where the learned potential left them, with forces under the limit, so the outer atoms' moves are unsure."]}, "run_times": {"this_property": ["The learned potential PET-OMat, first guess at the structure, which DFT may not use (6 atoms): 11 s on 4 vCPUs (Intel Xeon).", "The learned potential PET-OMat, screening and relaxations of candidate slabs (at most 112 atoms, 12 faces): 56 s on 16 vCPUs (Intel Xeon).", "r²SCAN relaxation in a fixed cell (12 atoms, 121 k-points, cell with vacuum, 4 steps): 28 s on 4 vCPUs (Intel Xeon Platinum 8488C).", "r²SCAN single point, 2 runs: 12 s (6 atoms, 2,304 k-points) and 29 s (12 atoms, 256 k-points, cell with vacuum) on 4 vCPUs (Intel Xeon 6975P-C).", "Together these used 20 vCPU-minutes."]}}